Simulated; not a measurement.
{"formula": "HfMnZn4", "space_group": "F-43m", "property": "electric field gradients and quadrupole couplings", "method": {"name": "r²SCAN", "program": "dft", "known_error": "In our tests on 74 crystals, none a known magnet or with a U, 83 quadrupole couplings lay typically 10% from the measured ones, but small ones can be far off, and in four salts with nearly degenerate d orbitals Fe's Mössbauer splittings were mostly 1.6 to 3 times too large."}, "notes": ["The gradients are for atoms at rest. Vzz is the tensor's principal value of largest size. A coupling is the size of eQVzz/h, for the isotope's tabulated quadrupole moment Q (Stone, IAEA, INDC(NDS)-0833, 2021).", "Spin–orbit coupling is left out, which can move the gradients at and beside Hf. In our tests it moved some heavy elements' by next to nothing, and Bi's in Bi₂Se₃ by over half.", "The remaining notes are on the crystal's structure and ground state.", "r²SCAN can give a metal moments that are too large, or that the real one lacks, and can choose the wrong order."], "caution": "Some of these results are doubtful; see the notes after them.", "structure": {"cell": {"a": 7.102}, "sites": [["Hf", "4a", 0, 0, 0], ["Mn", "4c", 0.25, 0.25, 0.25], ["Zn", "16e", 0.6248, 0.6248, 0.6248]], "relaxed_in": "r²SCAN", "starting_structure": "a calculated one from the Alexandria database"}, "values": {"sites": {"Hf": {"Vzz_1e21_V_per_m2": 3.18, "asymmetry": 0.0, "isotope": "177Hf", "quadrupole_coupling_size_MHz": 259, "highest_NQR_line_MHz": 55.5}, "Mn": {"Vzz_1e21_V_per_m2": 1.76, "asymmetry": 0.0, "isotope": "55Mn", "quadrupole_coupling_size_MHz": 14.0, "highest_NQR_line_MHz": 4.21}, "Zn": {"Vzz_1e21_V_per_m2": 1.02, "asymmetry": 0.08, "isotope": "67Zn", "quadrupole_coupling_size_MHz": 3.02, "highest_NQR_line_MHz": 0.904}}}, "ground_state": {"method": "r²SCAN", "program": "dft", "energy_above_hull_meV_per_atom": 53, "magnetic_order": "antiferromagnetic"}, "notes_on_the_results": {"notes": ["Among the atoms of Zn, Vzz lies along 4 different directions.", "At Hf and Mn, a coarser mesh of k-points may change the gradient by up to a quarter, or by 0.04 × 10²¹ V/m² where it is small.", "The gradients are those of the magnetic state, whose order, uneven filling of the orbitals or slight distortion can give a site a gradient or an asymmetry that the structure's symmetry forbids. Where it makes a site's atoms differ, the largest is given. Vzz runs from +0.52 to +1.02 at Zn. An NQR line leaves out the hyperfine field of that order, which would split it.", "The remaining notes are on the crystal's structure and ground state.", "A non-collinear magnetic order, of which none was calculated, is likely to be lower.", "In its magnetic order, a distortion shifts atoms by up to 0.02 Å, which is averaged out in the structure that is given."]}, "run_times": {"this_property": ["r²SCAN single point with electric field gradients, 2 runs (12 atoms, spin-polarised): 27 s (500 k-points) and 47 s (1,323 k-points) on 16 vCPUs (AMD EPYC)."]}}